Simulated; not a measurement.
{"formula": "CaC8O4F4·4H2O", "space_group": "P2_1/m", "property": "electric field gradients and quadrupole couplings", "method": {"name": "r²SCAN+rVV10", "program": "dft", "known_error": "In our tests on 74 crystals, 83 quadrupole couplings of various elements lay typically 10% from the measured ones, and within 25% four times in five, though small ones can be far off."}, "notes": ["The gradients are for atoms at rest. Vzz is the tensor's principal value of largest size. A coupling is the size of eQVzz/h, for the isotope's tabulated quadrupole moment Q (Stone, IAEA, INDC(NDS)-0833, 2021). A site's number counts its element's sites in the structure's order.", "Our tests had no ²H. Where water or a CH₃, NH₃ or NH₄ group turns, a measured coupling is an average, and can be far smaller.", "The remaining notes are on the crystal's structure and ground state.", "The gap in r²SCAN+rVV10 is typically 20 to 30% too narrow, by our tests."], "structure": {"cell": {"a": 3.582, "b": 22.436, "c": 6.624, "beta": 93.19}, "sites": [["Ca", "2e", 0.0755, 0.25, 0.4283], ["H", "4f", 0.0169, 0.2158, 0.8552], ["H", "4f", 0.3904, 0.6654, 0.3168], ["H", "4f", 0.4584, 0.6457, 0.542], ["H", "4f", 0.4229, 0.7154, 0.9065], ["C", "4f", 0.0345, 0.5617, 0.9615], ["C", "4f", 0.0721, 0.6273, 0.9193], ["C", "4f", 0.0792, 0.0409, 0.8538], ["C", "4f", 0.115, 0.5195, 0.8163], ["O", "2e", 0.1304, 0.25, 0.7909], ["O", "2e", 0.5503, 0.25, 0.1833], ["O", "4f", 0.0749, 0.1471, 0.2415], ["O", "4f", 0.2593, 0.6576, 0.0514], ["O", "4f", 0.4175, 0.6802, 0.4557], ["F", "4f", 0.1684, 0.0793, 0.71], ["F", "4f", 0.2439, 0.5366, 0.64]], "relaxed_in": "r²SCAN+rVV10", "starting_structure": "a measured one from the Crystallography Open Database"}, "values": {"sites": {"Ca": {"Vzz_1e21_V_per_m2": 1.81, "asymmetry": 0.63, "isotope": "43Ca", "quadrupole_coupling_size_MHz": 1.79, "highest_NQR_line_MHz": 0.367}, "H1": {"Vzz_1e21_V_per_m2": 3.58, "asymmetry": 0.12, "isotope": "2H", "quadrupole_coupling_size_MHz": 0.247, "highest_NQR_line_MHz": 0.193}, "H2": {"Vzz_1e21_V_per_m2": 3.47, "asymmetry": 0.13, "isotope": "2H", "quadrupole_coupling_size_MHz": 0.24, "highest_NQR_line_MHz": 0.188}, "H3": {"Vzz_1e21_V_per_m2": 4.07, "asymmetry": 0.12, "isotope": "2H", "quadrupole_coupling_size_MHz": 0.282, "highest_NQR_line_MHz": 0.22}, "H4": {"Vzz_1e21_V_per_m2": 3.18, "asymmetry": 0.12, "isotope": "2H", "quadrupole_coupling_size_MHz": 0.219, "highest_NQR_line_MHz": 0.171}, "C1": {"Vzz_1e21_V_per_m2": 1.38, "asymmetry": 0.03}, "C2": {"Vzz_1e21_V_per_m2": 3.35, "asymmetry": 0.15}, "C3": {"Vzz_1e21_V_per_m2": 3.98, "asymmetry": 0.67}, "C4": {"Vzz_1e21_V_per_m2": 3.91, "asymmetry": 0.7}, "O1": {"Vzz_1e21_V_per_m2": -13.8, "asymmetry": 0.78, "Vzz_axis": "at 87° to the line to its nearest atom, an H", "isotope": "17O", "quadrupole_coupling_size_MHz": 8.53, "highest_NQR_line_MHz": 2.34}, "O2": {"Vzz_1e21_V_per_m2": -12.2, "asymmetry": 0.78, "Vzz_axis": "at 90° to the line to its nearest atom, an H", "isotope": "17O", "quadrupole_coupling_size_MHz": 7.54, "highest_NQR_line_MHz": 2.07}, "O3": {"Vzz_1e21_V_per_m2": -13.4, "asymmetry": 0.39, "Vzz_axis": "at 88° to its shortest bond (to C)", "isotope": "17O", "quadrupole_coupling_size_MHz": 8.28, "highest_NQR_line_MHz": 2.41}, "O4": {"Vzz_1e21_V_per_m2": -12.1, "asymmetry": 0.7, "Vzz_axis": "at 88° to its shortest bond (to C)", "isotope": "17O", "quadrupole_coupling_size_MHz": 7.5, "highest_NQR_line_MHz": 2.09}, "O5": {"Vzz_1e21_V_per_m2": -14.1, "asymmetry": 0.75, "Vzz_axis": "at 90° to the line to its nearest atom, an H", "isotope": "17O", "quadrupole_coupling_size_MHz": 8.7, "highest_NQR_line_MHz": 2.4}, "F1": {"Vzz_1e21_V_per_m2": 28.6, "asymmetry": 0.16}, "F2": {"Vzz_1e21_V_per_m2": 28.7, "asymmetry": 0.15}}}, "ground_state": {"method": "r²SCAN+rVV10", "program": "dft", "energy_above_hull_meV_per_atom": 215, "magnetic_order": "none"}, "notes_on_the_results": {"notes": ["By Löwdin's projections, O1's p orbital along the axis of Vzz holds 1.93 electrons, and the two across it 1.57 each on average; O3's p orbital along the axis of Vzz holds 1.82 electrons, and the two across it 1.50 each on average; O5's p orbital along the axis of Vzz holds 1.91 electrons, and the two across it 1.56 each on average. These counts move charge from anions to cations, so they compare only between sites with like neighbours, and to about 0.03 electron. In our tests such counts followed large changes of a gradient, but not always those of about 10%.", "The remaining notes are on the crystal's structure and ground state.", "Its volume ends 7% smaller than in the measured structure from which it began. The calculation leaves out thermal and zero-point expansion."]}, "run_times": {"this_property": ["r²SCAN+rVV10 single point with electric field gradients (58 atoms, 72 k-points): 28 s on 16 vCPUs (AMD EPYC).", "r²SCAN+rVV10 single point (58 atoms, 72 k-points): 47 s on 16 vCPUs (AMD EPYC).", "Together these used 20 vCPU-minutes."]}}